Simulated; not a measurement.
{"formula": "Re2Sb4O13", "space_group": "P-1", "property": "band gap", "method": {"name": "HSE06, without phonons or spin–orbit coupling, but for the values that name the coupling", "program": "dft", "known_error": "In our tests on 25 oxides of early transition metals to which it gave 2 to 4 eV, HSE06 missed the measured gap, mostly an edge of absorption, by 0.4 eV on average, and was usually too wide."}, "notes": ["The change that spin–orbit coupling makes to the gap is from HSE06 made self-consistent with it.", "Coordinates of k are in the reciprocal axes of the conventional cell."], "values": {"band_gap_eV": 3.69, "gap_type": "indirect", "valence_top_at": "zone-boundary point k = (0.5, 0, 0)", "conduction_bottom_at": "zone-boundary point k = (0.5, 0, 0.5)", "least_direct_gap_eV": 3.76, "least_direct_gap_at": "zone-boundary point k = (0.5, 0, 0.5)", "band_gap_with_spin_orbit_eV": 3.67, "least_direct_gap_with_spin_orbit_eV": 3.74}, "structure": {"cell": {"a": 7.693, "b": 9.247, "c": 9.848, "alpha": 73.16, "beta": 69.16, "gamma": 66.43}, "sites": [["Re", "2i", 0.1587, 0.1706, 0.1332], ["Re", "2i", 0.3166, 0.0415, 0.7242], ["Sb", "2i", 0.2066, 0.7703, 0.4583], ["Sb", "2i", 0.2123, 0.3915, 0.3946], ["Sb", "2i", 0.3026, 0.6559, 0.0683], ["Sb", "2i", 0.3223, 0.4618, 0.766], ["O", "2i", 0.0507, 0.6825, 0.9131], ["O", "2i", 0.0748, 0.596, 0.5039], ["O", "2i", 0.1528, 0.2009, 0.3016], ["O", "2i", 0.1422, 0.1217, 0.8747], ["O", "2i", 0.1571, 0.5163, 0.2089], ["O", "2i", 0.1504, 0.9804, 0.1679], ["O", "2i", 0.204, 0.0704, 0.5904], ["O", "2i", 0.3489, 0.6446, 0.6077], ["O", "2i", 0.3738, 0.1883, 0.0047], ["O", "2i", 0.3813, 0.6418, 0.2984], ["O", "2i", 0.4214, 0.5061, 0.9097], ["O", "2i", 0.4295, 0.8395, 0.7756], ["O", "2i", 0.4882, 0.1418, 0.652]], "relaxed_in": "r²SCAN+rVV10", "starting_structure": "a measured one from the Crystallography Open Database"}, "ground_state": {"method": "r²SCAN+rVV10", "program": "dft", "energy_above_hull_meV_per_atom": 41, "band_gap_eV": 2.95, "band_gap_with_spin_orbit_eV": 2.92, "magnetic_order": "none"}, "run_times": {"this_property": ["HSE06 single point with band energies (38 atoms, 18 k-points, bands at 6 k-points): 82 s on 32 vCPUs (Intel Xeon).", "HSE06 single point with band energies (38 atoms, 12 k-points, bands at 2 k-points): 71 s on 16 vCPUs (Intel Xeon).", "HSE06+SOC single point with band energies (38 atoms, 12 k-points, bands at 2 k-points): 7.9 min on 32 vCPUs (Intel Xeon).", "Together these used 5.3 vCPU-hours."]}}